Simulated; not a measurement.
{"formula": "MgGeSe2", "space_group": "P-3m1", "property": "Seebeck coefficient against doping and temperature", "of": {"carriers": "electrons"}, "method": {"name": "Boltzmann equation at a constant relaxation time, on r²SCAN's bands with spin–orbit coupling", "program": "The DFT code and BoltzTraP2 26.3.1", "known_error": "In our only tests with gaps over 1 eV in r²SCAN, on three oxides and TiCoSb, whose gaps reach 2.2 eV, it fell short of all 14 measured coefficients, typically by a third."}, "notes": ["BoltzTraP2 interpolated the bands from 472 k-points that symmetry leaves distinct, and misses further points near the edges by about 1 meV.", "Each mass is that of one parabolic band with as many electrons and the same conductivity or Seebeck coefficient.", "The values without an axis are for grains of all orientations side by side.", "While one sign of carrier conducts, the coefficient depends on how the relaxation time changes with energy, and not on its length. The second set of values has scattering in proportion to the density of states, which in doped crystals missed measurements by more, nearly always falling short, and sometimes had the wrong sign.", "Doping only moves the Fermi level in the static crystal's bands, which is crude at 10²¹ per cm³. Phonon drag and polarons are left out, and whether the crystal can be so doped or so heated isn't calculated.", "The remaining notes are on the crystal's structure and ground state.", "The gap in r²SCAN is typically 20 to 30% too narrow, by our tests."], "caution": "Some of these results are doubtful; see the notes after them.", "values": {"net_doping_per_cm3": [1e+18, 1e+19, 1e+20, 1e+21], "seebeck_coefficient_microvolt_per_K": {"300 K": [-300, -143, -112, -48], "600 K": [-490, -313, -193, -94], "900 K": [-618, -430, -263, -133]}, "seebeck_coefficient_with_scattering_by_density_of_states_microvolt_per_K": {"300 K": [-235, -70, 8, 1], "600 K": [-340, -154, -29, -14], "900 K": [-430, -239, -82, -29]}, "seebeck_coefficient_by_axis_microvolt_per_K": {"a": {"300 K": [-297, -134, -88, -46], "600 K": [-456, -276, -164, -93], "900 K": [-582, -395, -238, -133]}, "c": {"300 K": [-321, -196, -155, -49], "600 K": [-592, -408, -237, -95], "900 K": [-679, -486, -295, -132]}}, "conductivity_over_relaxation_time_1e18_per_ohm_m_s": {"300 K": [0.15, 1.4, 11, 88], "600 K": [0.12, 1.2, 10, 84], "900 K": [0.1, 1.0, 9.5, 80]}, "conductivity_over_relaxation_time_by_axis_1e18_per_ohm_m_s": {"a": {"300 K": [0.19, 1.7, 10, 62], "600 K": [0.14, 1.3, 9.2, 61], "900 K": [0.097, 0.94, 8.0, 59]}, "c": {"300 K": [0.062, 0.61, 12, 140], "600 K": [0.092, 0.97, 12, 130], "900 K": [0.12, 1.2, 12, 120]}}, "undoped_seebeck_coefficient_microvolt_per_K": {"600 K": -454, "900 K": -300}, "undoped_seebeck_coefficient_with_scattering_by_density_of_states_microvolt_per_K": {"600 K": -893, "900 K": -567}, "undoped_seebeck_coefficient_by_axis_microvolt_per_K": {"a": {"600 K": -538, "900 K": -265}, "c": {"600 K": -249, "900 K": -359}}, "undoped_conductivity_over_relaxation_time_1e18_per_ohm_m_s": {"600 K": 0.00013, "900 K": 0.01}, "undoped_conductivity_over_relaxation_time_by_axis_1e18_per_ohm_m_s": {"a": {"600 K": 0.00014, "900 K": 0.0099}, "c": {"600 K": 0.00011, "900 K": 0.012}}, "undoped_carriers_of_each_sign_per_cm3": {"600 K": 780000000000000.0, "900 K": 7e+16}, "fermi_level_above_the_conduction_band_bottom_eV": {"300 K": [-0.02, 0.07, 0.2, 0.42], "600 K": [-0.12, 0.01, 0.16, 0.4], "900 K": [-0.28, -0.09, 0.1, 0.37]}, "conductivity_mass_in_electron_masses": {"300 K": [0.19, 0.21, 0.26, 0.32], "600 K": [0.23, 0.24, 0.27, 0.33], "900 K": [0.28, 0.28, 0.3, 0.35]}, "seebeck_mass_in_electron_masses": {"300 K": [0.22, 0.26, 0.89, 1.6], "600 K": [0.49, 0.56, 0.97, 1.7], "900 K": [0.91, 0.94, 1.2, 1.7]}, "highest_power_factor_over_relaxation_time_1e10_W_per_m_K2_s": {"300 K": 20, "600 K": 75, "900 K": 140}, "doping_at_that_power_factor_per_cm3": {"300 K": 1e+21, "600 K": 1e+21, "900 K": 1e+21}, "seebeck_coefficient_at_that_power_factor_microvolt_per_K": {"300 K": -48, "600 K": -94, "900 K": -133}, "with_a_coefficient_of_at_least_100_microvolt_per_K": {"highest_power_factor_over_relaxation_time_1e10_W_per_m_K2_s": {"300 K": 15, "600 K": 70}, "doping_at_that_power_factor_per_cm3": {"300 K": 1e+20, "600 K": 8e+20}, "seebeck_coefficient_at_that_power_factor_microvolt_per_K": {"300 K": -100, "600 K": -101}}, "gap_of_these_bands_eV": 1.11}, "structure": {"cell": {"a": 3.927, "c": 6.58}, "sites": [["Mg", "1a", 0, 0, 0], ["Ge", "1b", 0, 0, 0.5], ["Se", "2d", "1/3", "2/3", 0.238]], "relaxed_in": "r²SCAN", "starting_structure": "a calculated one from the Alexandria database"}, "ground_state": {"method": "r²SCAN", "program": "dft", "energy_above_hull_meV_per_atom": 142, "magnetic_order": "none"}, "notes_on_the_results": {"notes": ["The bands have a gap of 1.11 eV, against a gap of 1.13 eV without spin–orbit coupling.", "Within 0.3 eV of their bottom, the conduction bands have minima at A (one valley) and at L (3 valleys, 0.17 eV higher). Valleys with a barrier of under 15 meV between them count as one.", "The undoped values hang on the gap, and the coefficient above all on the assumption that electrons and holes have the same relaxation time. At 600 and 900 K they hold only for a perfect crystal, since a real one's defects can outnumber so few carriers. At 600 K the coefficient can be tens of μV/K off, since the sums count no state over 18 kT from the Fermi level. At 300 K the gap is too wide for the sums to give them.", "The highest power factor is sought among the dopings of 10¹⁷ to 10²¹ per cm³ that give the coefficient the carriers' own sign, and leave the Fermi level within 0.5 eV of the gap. At 300, 600 and 900 K it is still rising at one of those limits. At 300 and 600 K its coefficient is under 100 μV/K in size, so the carriers' own conduction of heat would leave a poor thermoelectric."]}, "run_times": {"this_property": ["r²SCAN+SOC single point with band energies, 2 runs (4 atoms, 144 k-points): 6 s (bands at 12 k-points) and 11 s (bands at 54 k-points) on 4 vCPUs (Intel Xeon).", "r²SCAN+SOC single point with band energies, 2 runs (4 atoms, 144 k-points): 15 s (bands at 264 k-points) and 24 s (bands at 174 k-points) on 16 vCPUs (Intel Xeon).", "BoltzTraP2, band interpolation and Boltzmann transport (4 atoms, 3 bands, 472 irreducible k-points): 20 s on 4 vCPUs (Intel Xeon).", "BoltzTraP2, band interpolation and search for valleys (4 atoms, 3 bands, 472 irreducible k-points): 19 s on 4 vCPUs (Intel Xeon).", "Together these used 14 vCPU-minutes."]}}